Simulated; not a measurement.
{"formula": "HfOs2", "space_group": "P6_3/mmc", "property": "electric field gradients and quadrupole couplings", "method": {"name": "r²SCAN", "program": "dft", "known_error": "These runs use's own PAW data, which differ from the ground state's."}, "notes": ["The gradients are for atoms at rest. Vzz is the tensor's principal value of largest size. A coupling is the size of eQVzz/h, for the isotope's tabulated quadrupole moment Q (Stone, IAEA, INDC(NDS)-0833, 2021). A site's number counts its element's sites in the structure's order.", "Spin–orbit coupling is left out, which can move the gradients at and beside Hf and Os. In our tests it moved some heavy elements' by next to nothing, and Bi's in Bi₂Se₃ by over half."], "caution": "Some of these results are doubtful; see the notes after them.", "structure": {"cell": {"a": 5.175, "c": 8.542}, "sites": [["Hf", "4f", "1/3", "2/3", 0.0673], ["Os", "2a", 0, 0, 0], ["Os", "6h", 0.8273, 0.6546, 0.25]], "relaxed_in": "r²SCAN", "starting_structure": "a calculated one from the Materials Project"}, "values": {"sites": {"Hf": {"Vzz_1e21_V_per_m2": 0.23, "asymmetry": 0.0, "isotope": "177Hf", "quadrupole_coupling_size_MHz": 18.5, "highest_NQR_line_MHz": 3.96}, "Os1": {"Vzz_1e21_V_per_m2": -22.0, "asymmetry": 0.0, "Vzz_axis": "along c", "isotope": "189Os", "quadrupole_coupling_size_MHz": 458, "highest_NQR_line_MHz": 229}, "Os2": {"Vzz_1e21_V_per_m2": -19.5, "asymmetry": 0.06, "Vzz_axis": "at right angles to c", "isotope": "189Os", "quadrupole_coupling_size_MHz": 405, "highest_NQR_line_MHz": 203}}}, "ground_state": {"method": "r²SCAN", "program": "dft", "energy_above_hull_meV_per_atom": 87, "magnetic_order": "none"}, "notes_on_the_results": {"notes": ["By Löwdin's projections in the DFT code, Os1's d orbitals hold 6.96 electrons, and dxy + dx²−y² − (dxz + dyz)/2 − dz² is +0.10, with z along the axis of Vzz; Os2's d orbitals hold 6.92 electrons, and dxy + dx²−y² − (dxz + dyz)/2 − dz² is +0.12, with z along the axis of Vzz. These counts move charge from anions to cations, so they compare only between sites with like neighbours, and to about 0.03 electron. A positive imbalance makes Vzz more positive, but uneven p orbitals, which aren't counted, often outweigh it.", "At Hf, a coarser mesh of k-points may change the gradient by up to a quarter, or by 0.04 × 10²¹ V/m² where it is small.", "We haven't compared a gradient at Os1 and Os2 with measurement, so the known error doesn't cover it.", "The remaining notes are on the crystal's structure and ground state.", "Learned potentials relaxed some other structures of this formula and put them higher, and DFT didn't calculate them, so one may still be lower."]}, "run_times": {"this_property": ["r²SCAN single point with electric field gradients (12 atoms, 1,152 k-points): 60 s on 4 vCPUs (Intel Xeon).", "r²SCAN single point with electric field gradients on a coarser k-mesh as a check (12 atoms, 600 k-points): 48 s on 4 vCPUs (Intel Xeon).", "r²SCAN single point (12 atoms, 600 k-points): 43 s on 4 vCPUs (AMD EPYC).", "Together these used 10 vCPU-minutes."]}}